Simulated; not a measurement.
{"formula": "ZrCuSi", "space_group": "I4/mmm", "property": "electric field gradients and quadrupole couplings", "method": {"name": "r²SCAN", "program": "dft", "known_error": "In our tests on 74 crystals, 83 quadrupole couplings of various elements lay typically 10% from the measured ones, and within 25% four times in five, though small ones can be far off."}, "notes": ["The gradients are for atoms at rest. Vzz is the tensor's principal value of largest size. A coupling is the size of eQVzz/h, for the isotope's tabulated quadrupole moment Q (Stone, IAEA, INDC(NDS)-0833, 2021)."], "caution": "Some of these results are doubtful; see the notes after them.", "values": {"sites": {"Zr": {"Vzz_1e21_V_per_m2": 0.26, "asymmetry": 0.0, "isotope": "91Zr", "quadrupole_coupling_size_MHz": 1.12, "highest_NQR_line_MHz": 0.335}, "Cu": {"Vzz_1e21_V_per_m2": 1.79, "asymmetry": 0.38, "Vzz_axis": "at right angles to c", "isotope": "63Cu", "quadrupole_coupling_size_MHz": 9.5, "highest_NQR_line_MHz": 4.86}, "Si": {"Vzz_1e21_V_per_m2": 1.67, "asymmetry": 0.0}}}, "structure": {"cell": {"a": 3.748, "c": 13.313}, "sites": [["Zr", "4e", 0, 0, 0.1704], ["Cu", "4c", 0, 0.5, 0], ["Si", "4e", 0, 0, 0.3794]], "relaxed_in": "r²SCAN", "starting_structure": "a calculated one from the Alexandria database"}, "ground_state": {"method": "r²SCAN", "program": "dft", "energy_above_hull_meV_per_atom": 5, "magnetic_order": "none"}, "notes_on_the_results": {"notes": ["By Löwdin's projections, Cu's d orbitals hold 9.67 electrons, and dxy + dx²−y² − (dxz + dyz)/2 − dz² is +0.02, with z along the axis of Vzz. These counts move charge from anions to cations, so they compare only between sites with like neighbours, and to about 0.03 electron. A positive imbalance makes Vzz more positive, but uneven p orbitals, which aren't counted, often outweigh it.", "At Zr and Si, a coarser mesh of k-points may change the gradient by up to a quarter, or by 0.04 × 10²¹ V/m² where it is small.", "The remaining notes are on the crystal's structure and ground state.", "The crystal lies 5 meV per atom above another structure of this formula, one from the Materials Project in space group Pnma."]}, "run_times": {"this_property": ["r²SCAN single point with electric field gradients (6 atoms, 4,096 k-points): 8 s on 16 vCPUs (AMD EPYC).", "r²SCAN single point with electric field gradients (6 atoms, 1,944 k-points): 13 s on 4 vCPUs (AMD EPYC).", "r²SCAN single point (6 atoms, 1,125 k-points): 11 s on 4 vCPUs (AMD EPYC).", "Together these used 3.7 vCPU-minutes."]}}